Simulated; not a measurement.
{"formula": "Sr2Ca3Sb3", "space_group": "P6_3/mcm", "property": "relaxed structure and formation energy", "method": {"name": "r²SCAN+rVV10", "program": "dft", "known_error": "On compounds with a large volume per atom in our tests, it missed measured formation enthalpies by 0.06 eV per atom and volumes by 1.7% on average. Its competing phases and elements may have used any of our builds. Put on one zero, their energies agreed within 0.13 meV per atom in nine of ten, but about one magnetic run in fifty ended in another state."}, "notes": ["A learned potential took the relaxation's first steps, and DFT finished it. No distortion of lower symmetry was looked for, except any that an order of spins or orbitals brings, so the crystal may be unstable against one.", "The values with spin–orbit coupling rest on a further run, with no atom moved and the spins started along c. All the others leave it out.", "The hull is built from a list of measured and predicted phases of these elements, in the same method. Most of those were relaxed by a learned potential and then loosely by DFT, which in a few left the potential's cell as it was.", "The states at the Fermi level are averaged over about 0.1 eV.", "The formation energy is relative to fcc Sr (ferromagnetic in r²SCAN+rVV10, unlike the real metal; the moments lower that metal by about 8 meV per Sr atom), fcc Ca and rhombohedral Sb.", "Our list of phases has no other structure of this formula, so none was compared."], "caution": "Some of these results are doubtful; see the notes after them.", "values": {"formation_energy_eV_per_atom": -1.18, "energy_above_hull_meV_per_atom": 27, "cohesive_energy_eV_per_atom": 3.54, "band_gap_eV": 0.0, "states_at_fermi_level_per_eV_per_atom": 0.12, "unenhanced_sommerfeld_coefficient_mJ_per_K2_per_mol_of_atoms": 0.29, "density_g_per_cm3": 4.12, "volume_Å3_per_atom": 33.31, "magnetic_order": "ferromagnetic", "kind_of_order_is_decided_in_this_method": false, "net_moment_μB_per_formula_unit": 0.9, "formation_energy_with_spin_orbit_eV_per_atom": -1.18, "band_gap_with_spin_orbit_eV": 0.0, "states_at_fermi_level_with_spin_orbit_per_eV_per_atom": 0.11, "dimensions_of_bonding": 3, "is_polar": false, "nearest_neighbours_Å": {"Ca–Sb": 3.11, "Sr–Sb": 3.39}, "neighbours": {"Sr": "6 Sb at 3.39 Å, 2 Sr at 3.65 Å and 6 Ca at 3.95 Å", "Ca": "5 Sb (2 at 3.11, 1 at 3.34 and 2 at 3.85 Å), 4 Sr at 3.95 Å and 2 Ca at 4.00 Å", "Sb": "5 Ca (2 at 3.11, 1 at 3.34 and 2 at 3.85 Å) and 4 Sr at 3.39 Å"}, "lowest_mixture_of_other_formulas": [{"formula": "Ca5Sb3", "space_group": "Pnma", "share_of_atoms": 0.6, "formation_energy_eV_per_atom": -1.196, "structure_is_from": "the Materials Project"}, {"formula": "Sr5Sb3", "space_group": "P6_3/mcm", "share_of_atoms": 0.4, "formation_energy_eV_per_atom": -1.224, "structure_is_from": "the Materials Project"}], "energy_above_that_mixture_meV_per_atom": 27}, "structure": {"cell": {"a": 9.183, "c": 7.298}, "sites": [["Sr", "4d", "1/3", "2/3", 0], ["Ca", "6g", 0.2512, 0, 0.25], ["Sb", "6g", 0.6153, 0, 0.25]], "relaxed_in": "r²SCAN+rVV10", "before_relaxation": {"source": "a calculated one, made by putting other elements into a structure from the Materials Project or the Crystallography Open Database and relaxing it with the learned potential PET-OMat", "space_group": "P6_3/mcm", "cell": {"a": 9.247, "c": 7.382}, "sites": [["Sr", "4d", "1/3", "2/3", 0], ["Ca", "6g", 0.2498, 0, 0.25], ["Sb", "6g", 0.6141, 0, 0.25]]}}, "notes_on_the_results": {"notes": ["The relaxed crystal is itself among the listed phases, one from Alexandria.", "The magnetic order is undecided, since a rougher run with opposed spins, which are slight within the atomic spheres, ended near or below parallel spins and wasn't followed up. DFT often gives a metal weak moments that the real one lacks, so this one's may not be real.", "It has no gap, as the valence and conduction bands overlap, by at least 0.29 eV.", "With spin–orbit coupling it has no gap, as the valence and conduction bands, of both spins together, overlap by at least 0.23 eV. Without it there is none, as they overlap by at least 0.24 eV. The two overlaps come from different k-points, so a change in them needn't all be the coupling's."]}, "run_times": {"relaxation_and_ground_state": ["The learned potential PET-MAD, first guess at the structure, which DFT may not use (16 atoms): 13 s on 4 vCPUs (AMD EPYC).", "r²SCAN+rVV10 single point (16 atoms, 3×3×3 k-mesh, spin-polarised): 20 s on 4 vCPUs (AMD EPYC).", "r²SCAN+rVV10 single point, 12 runs: from 6 s (16 atoms, 252 k-points) to 39 s (32 atoms, 108 k-points, spin-polarised, light settings) on 16 vCPUs (AMD EPYC), summing to 3.7 min.", "r²SCAN+rVV10 relaxation, 2 runs (16 atoms, 80 k-points): 8 s (4 steps) and 26 s (spin-polarised, 6 steps) on 16 vCPUs (AMD EPYC).", "r²SCAN+rVV10 single point with band energies, 2 runs (16 atoms, 252 k-points, spin-polarised): 31 s (bands at 18 k-points) and 53 s (bands at 64 k-points) on 16 vCPUs (AMD EPYC).", "r²SCAN+rVV10 single point with density of states (16 atoms, 4×4×4 k-mesh, 8×8×8 k-mesh for the density of states, spin-polarised): 28 s on 16 vCPUs (AMD EPYC).", "r²SCAN+rVV10+SOC single point with density of states (16 atoms, 4×4×4 k-mesh, 8×8×8 k-mesh for the density of states): 92 s on 16 vCPUs (AMD EPYC).", "r²SCAN+rVV10+SOC single point with band energies (16 atoms, 4×4×4 k-mesh, bands at 15 k-points): 41 s on 16 vCPUs (AMD EPYC).", "Together these used 2.3 vCPU-hours."]}}